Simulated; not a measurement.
{"formula": "YCu5", "space_group": "P6/mmm", "property": "surface energy and work function", "of": {"face": "(1 0 -1 0)", "terminations": ["Cu, with 2 Cu at 0.72 Å beneath it as cut", "YCu, with Cu at 1.44 Å beneath it as cut"]}, "method": {"name": "r²SCAN on a slab", "program": "dft", "known_error": "In our r²SCAN tests, work functions were 0.2 eV too low on average and up to 0.7 (37 faces of 16 crystals), and five elements' mean surface energies within 21% of measurement; compounds' are untested."}, "notes": ["The surface stress is rough: in our test on one face of a metal, it went from 0.8 to 1.9 N/m with the mesh and the thickness.", "The cut breaks 34.7 Y–Cu (2.89 to 3.21 Å) and 24.8 Cu–Cu (2.48 to 2.89 Å) bonds per nm², for the two new faces together.", "The slab's two sides differ, so its energy and stress are their means, and any pair of numbers is in the order of the terminations.", "The slab is bare and stoichiometric. A learned potential (PET-OMat) chose its cut and starting positions, from which r²SCAN relaxed it, with its middle held. A reconstruction may have been missed, and no other thickness was tried."], "caution": "The crystal's structure or ground state is in some doubt; see the notes after the results.", "values": {"mean_surface_energy_J_per_m2": 1.49, "work_function_eV": [4.31, 3.31], "mean_tensile_surface_stress_averaged_over_directions_N_per_m": 1.2, "outer_atoms_move_out_from_slab_middle_A": [{"Cu": -0.17}, {"Y": -0.08, "Cu": -0.06}]}, "structure": {"cell": {"a": 4.998, "c": 4.033}, "sites": [["Y", "1a", 0, 0, 0], ["Cu", "2c", "1/3", "2/3", 0], ["Cu", "3g", 0.5, 0, 0.5]], "relaxed_in": "r²SCAN", "starting_structure": "a measured one from the Crystallography Open Database", "slab": {"atoms": 24, "thickness_A": 17.3, "surface_cell": {"a": 4.03, "b": 5.0, "gamma": 90.0}}}, "ground_state": {"method": "r²SCAN", "program": "dft", "energy_above_hull_meV_per_atom": 0, "magnetic_order": "none"}, "notes_on_the_results": {"notes": ["The remaining notes are on the crystal's structure and ground state.", "Learned potentials relaxed some other structures of this formula and put them higher, and DFT didn't calculate them, so one may still be lower."]}, "run_times": {"this_property": ["The learned potential PET-OMat, first guess at the structure, which DFT may not use (6 atoms): 8 s on 4 vCPUs (Intel Xeon).", "The learned potential PET-OMat, screening and relaxations of candidate slabs, 3 runs (at most 112 atoms): from 42 s (1 face) to 3.5 min (12 faces) on 16 vCPUs, summing to 4.9 min.", "r²SCAN relaxation in a fixed cell, 5 runs (cell with vacuum, 4 steps): from 21 s (24 atoms, 64 k-points) to 2.1 min (60 atoms, 24 k-points) on 16 vCPUs, summing to 5.4 min.", "r²SCAN single point, 6 runs: from 16 s (24 atoms, 121 k-points, cell with vacuum) to 3.4 min (60 atoms, 54 k-points, cell with vacuum) on 16 vCPUs, summing to 8.4 min.", "r²SCAN single point, 3 runs (6 atoms): from 14 s (2,057 k-points) to 38 s (2,662 k-points) on 4 vCPUs, summing to 86 s.", "Together these used 5.1 vCPU-hours.", "These runs were for 5 cuts of its faces together."]}}